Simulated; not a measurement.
{"formula": "YCd4O(BO3)3", "space_group": "Cm", "property": "an insulator's gap by GW with its levels iterated, and r²SCAN's screening held", "method": {"name": "evGW₀, starting from the crystal as relaxed in r²SCAN", "program": "VASP 6.6.1; our DFT code", "as_run": ["evGW₀, by VASP on top of our DFT code's G₀W₀, on the structure that r²SCAN relaxed in our DFT code, without spin–orbit coupling or phonons. The levels in G are iterated, while the orbitals and the screening stay r²SCAN's."], "by_quantity": ["band gap, least direct gap: evGW₀"], "in_general": "The quasiparticle levels are put back into the Green's function until they reproduce themselves, while the orbitals and the screening stay r²SCAN's. That suits s and p semiconductors, and fails where r²SCAN's bands are poor. Spin–orbit coupling and phonons are left out. On nine simple solids it missed measured gaps, with phonons' effect removed, by 0.1 eV on average and 0.4 at worst. Our DFT code calculates the first step and VASP the further cycles. Our own scripts extrapolate the first step in plane waves and k-points, add the cycles' change, and interpolate onto denser bands."}, "notes": ["evGW₀, by VASP on top of our DFT code's G₀W₀, on the structure that r²SCAN relaxed in our DFT code, without spin–orbit coupling or phonons. The levels in G are iterated, while the orbitals and the screening stay r²SCAN's."], "values": {"band_gap_by_evGW₀_in_eV": 4.6, "least_direct_gap_by_evGW₀_in_eV": 4.75}, "structure": {"cell": {"a": 7.924, "b": 15.726, "c": 3.491, "beta": 99.99}, "sites": [["Y", "2a", 0.0006, 0, -0.0041], ["Cd", "4b", 0.1401, 0.3882, 0.3351], ["Cd", "4b", 0.2615, 0.184, 0.6337], ["B", "2a", 0.3693, 0, 0.7062], ["B", "4b", 0.4513, 0.3039, 0.0868], ["O", "2a", 0.195, 0, 0.5832], ["O", "2a", 0.8236, 0, 0.4231], ["O", "4b", 0.0879, 0.1417, 0.0681], ["O", "4b", 0.2901, 0.324, 0.8919], ["O", "4b", 0.4556, 0.0763, 0.7671], ["O", "4b", 0.476, 0.2323, 0.3129]], "relaxed_in": "r²SCAN", "starting_structure": "a measured one from the Crystallography Open Database"}, "notes_on_the_results": {"notes": ["Band gap by evGW₀: 4.60 eV, indirect, from the zone-boundary point k = (0, 1, 0) to Γ. The least direct gap is 4.75 eV, at Γ. Here k is in the reciprocal axes of the conventional cell.", "Between the two edge states r²SCAN gives a gap of 2.66 eV, one step of GW from it gives 4.35 and evGW₀ gives 4.60.", "One step keeps only the share Z of the correction, 0.78 at the top and 0.84 at the bottom, and iterating the levels restores part of the rest.", "Convergence: the first step is our DFT code's, extrapolated in its k-mesh and basis, with a remainder that is fitted to higher cutoffs in small cells. What the cycles add to it is VASP's, on 12 k-points with the screening cut off at 100 eV. The numerical error is about ±0.10 eV, its largest part from the first step's extrapolations."], "on_the_method": {"caveats": ["The numerical error is about ±0.10 eV, its largest part from the first step's extrapolations."], "uncertainty_of_the_calculation": {"band gap": "0.1 eV"}}}, "run_times": {"this_calculation": ["Our DFT code, G₀W₀@r²SCAN quasiparticle energies with their ground state, 4 runs (18 atoms): from 13 s (3 k-points, 566 bands, 100 eV screening cutoff) to 74 s (16 k-points, 566 bands, 100 eV screening cutoff) on 4 vCPUs (Intel Xeon), summing to 2.7 min.", "Our DFT code, G₀W₀@r²SCAN quasiparticle energies with their ground state, 2 runs (18 atoms): 39 s (3 k-points, 2,119 bands, 260 eV screening cutoff) and 60 s (32 k-points, 566 bands, 100 eV screening cutoff) on 16 vCPUs.", "Our DFT code, r²SCAN single point with band energies, 2 runs (18 atoms, 48 k-points): 17 s (bands at 2 k-points) and 18 s (bands at 10 k-points) on 4 vCPUs (Intel Xeon)."]}}